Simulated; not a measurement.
{"formula": "RbBaTaSe4", "space_group": "P2_1/m", "property": "relaxed structure and formation energy", "method": {"name": "r²SCAN+rVV10", "program": "dft"}, "notes": ["A learned potential took the relaxation's first steps, and DFT finished it. No distortion of lower symmetry was looked for, except any that an order of spins or orbitals brings, so the crystal may be unstable against one.", "The values with spin–orbit coupling rest on a further run, with no atom moved. All the others leave it out.", "The hull is built from a list of measured and predicted phases of these elements, in the same method. Most of those were relaxed by a learned potential and then loosely by DFT, which in a few left the potential's cell as it was.", "In our tests the cohesive energies of 22 transition metals missed by 0.4 eV per atom on average, and a compound carries its elements' errors in proportion.", "A label such as Se1 counts that element's sites, in the structure's order.", "The formation energy is relative to bcc Rb, bcc Ba, bcc Ta and trigonal Se.", "The gap in r²SCAN+rVV10 is typically 20 to 30% too narrow, by our tests."], "values": {"formation_energy_eV_per_atom": -1.532, "energy_above_hull_meV_per_atom": 0, "cohesive_energy_eV_per_atom": 4.7, "band_gap_eV": 2.36, "gap_is_direct": false, "least_direct_gap_eV": 2.41, "density_g_per_cm3": 5.06, "volume_Å3_per_atom": 33.7, "magnetic_order": "none", "formation_energy_with_spin_orbit_eV_per_atom": -1.532, "band_gap_with_spin_orbit_eV": 2.35, "least_direct_gap_with_spin_orbit_eV": 2.4, "dimensions_of_bonding": 3, "is_polar": false, "nearest_neighbours_Å": {"Ta–Se": 2.39, "Ba–Se": 3.29, "Rb–Se": 3.48}, "neighbours": {"Rb": "8 Se at 3.48 to 3.71 Å", "Ba": "8 Se at 3.29 to 3.75 Å [1 more Se at 4.14 Å]", "Ta": "4 Se (3 at 2.39 and 1 at 2.40 Å) [TaSe₄ tetrahedron, angles 104 to 112°]", "Se1": "1 Ta at 2.40 Å, 3 Ba (1 at 3.34 and 2 at 3.75 Å) and 1 Rb at 3.54 Å", "Se2": "1 Ta at 2.39 Å, 1 Ba at 3.29 Å and 3 Rb (1 at 3.48 and 2 at 3.71 Å)", "Se3": "1 Ta at 2.39 Å, 2 Ba at 3.32 and 3.44 Å and 2 Rb at 3.61 Å"}, "shortest_distances_of_other_pairs_Å": {"Ba–Ta": 3.83}, "lowest_mixture_of_other_formulas": [{"formula": "Ba3Ta2Se8", "space_group": "P2", "share_of_atoms": 0.619, "formation_energy_eV_per_atom": -1.608, "structure_is_by_analogy": true}, {"formula": "Rb3TaSe4", "space_group": "Pnma", "share_of_atoms": 0.381, "formation_energy_eV_per_atom": -1.35, "structure_is_by_analogy": true}], "energy_above_that_mixture_meV_per_atom": -22}, "structure": {"cell": {"a": 7.265, "b": 7.211, "c": 9.499, "beta": 108.5}, "sites": [["Rb", "2e", 0.2022, 0.25, 0.4229], ["Ba", "2e", 0.2743, 0.25, 0.9566], ["Ta", "2e", 0.6955, 0.25, 0.7956], ["Se", "2e", 0.8727, 0.25, 0.0564], ["Se", "2e", 0.906, 0.25, 0.6472], ["Se", "4f", 0.482, 0.5106, 0.7435]], "relaxed_in": "r²SCAN+rVV10", "before_relaxation": {"source": "a calculated one from the Alexandria database", "space_group": "P2_1/m", "cell": {"a": 7.511, "b": 7.335, "c": 9.692, "beta": 107.31}, "sites": [["Rb", "2e", 0.217, 0.25, 0.4303], ["Ba", "2e", 0.2684, 0.25, 0.952], ["Ta", "2e", 0.7048, 0.25, 0.8054], ["Se", "2e", 0.88, 0.25, 0.0586], ["Se", "2e", 0.9072, 0.25, 0.6534], ["Se", "4f", 0.4971, 0.5088, 0.757]]}}, "notes_on_the_results": {"notes": ["Through its 8 Se, Ba shares edges with 4 Ba and 4 Ta, and corners with 2 Ba. Through its 4 Se, Ta shares edges with 4 Ba. That count leaves out Rb.", "Another structure of this formula, one built by analogy with a form of RbBaTaS₄, in space group Pnma, lies 4 meV per atom below the crystal, which counts as a tie, and its volume is about 4% smaller.", "No moments survive from a start with parallel spins.", "The band gap is indirect, from a point near k = (0.36, 0, 0.26) to Γ. The least direct gap lies at a point near k = (0.18, 0, 0.04). Here k is in the reciprocal axes of the conventional cell."], "on_the_method": {"known_error": "On compounds with a large volume per atom in our tests, it missed measured formation enthalpies by 0.06 eV per atom and volumes by 1.7% on average. Its competing phases and elements may have used any of our builds. Put on one zero, their energies agreed within 0.13 meV per atom in nine of ten, but about one magnetic run in fifty ended in another state."}}, "run_times": {"relaxation_and_ground_state": ["The learned potential PET-MAD, first guess at the structure, which DFT may not use (14 atoms): 13 s on 4 vCPUs (Intel Xeon).", "r²SCAN+rVV10 single point, 2 runs (14 atoms): 23 s (18 k-points) and 53 s (24 k-points, spin-polarised) on 4 vCPUs (Intel Xeon).", "r²SCAN+rVV10 single point (14 atoms, 80 k-points): 23 s on 16 vCPUs (Intel Xeon).", "r²SCAN+rVV10 relaxation (14 atoms, 24 k-points, 6 steps): 12 s on 16 vCPUs (Intel Xeon).", "r²SCAN+rVV10 single point with band energies, 2 runs (14 atoms, 24 k-points): 9 s (bands at 23 k-points) and 23 s (bands at 76 k-points) on 16 vCPUs (Intel Xeon).", "r²SCAN+rVV10 single point with band energies (14 atoms, 24 k-points, bands at 10 k-points): 40 s on 4 vCPUs (Intel Xeon).", "r²SCAN+rVV10+SOC single point with band energies (14 atoms, 18 k-points, bands at 12 k-points): 24 s on 16 vCPUs (Intel Xeon).", "Together these used 33 vCPU-minutes."]}}